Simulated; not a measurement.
{"formula": "YZnSi", "space_group": "P-6m2", "property": "orbital make-up of the electronic states", "method": {"name": "r²SCAN, with Löwdin's projections of the states", "program": "our DFT code", "known_error": "In our tests on 61 crystals, our DFT code and VASP agreed within 0.05 eV on a centre and 1 point on a share nine times in ten, but another choice of orbitals often changes a share by 10 to 60% of itself, and typically moves a centre by 0.1 eV, or by 0.3 for an early metal's d and 0.7 for a metal's p."}, "notes": ["Our DFT code projects the states on free atoms' orbitals, made orthogonal by Löwdin's method, and our own script averages over energy, so counts and shares are approximate.", "A shell's centre is the mean energy of the middle 80% of its filled states, over all its element's atoms, and its marks are the means around their 10% and 90% points. Its count includes its share of the bonds, so a formally empty shell has one too.", "In our tests against measurement (in arXiv:1505.05245 and arXiv:2007.11150), r²SCAN put the d states of Zn and Cd 1.6 to 3.2 eV too high.", "Energies are from the Fermi level, and states are counted down to −17 eV. A shell may have gaps between its marks, so its centre is a mean and needn't be a level. Weight in a distant band can pull a mark far out, and the centre too.", "Densities of states are of both spins, and are converged to about 5%, except beside narrow peaks and in dips. Those at the Fermi level are averaged over about 0.1 eV, so beside a steep edge they take in its tail.", "The rest of the states lies in shells that aren't named, such as most elements' outer s, or in no orbital, as between the atoms. Most metals' empty p shells aren't projected on, so their neighbours' counts and shares take in part of that weight.", "The d shell of Y is wide enough to take in part of the neighbours' states, so its weight in the filled states and at the Fermi level can be too high."], "structure": {"cell": {"a": 4.083, "c": 4.07}, "sites": [["Y", "1a", 0, 0, 0], ["Zn", "1d", "1/3", "2/3", 0.5], ["Si", "1f", "2/3", "1/3", 0.5]], "relaxed_in": "r²SCAN", "starting_structure": "a calculated one from the Materials Project"}, "values": {"filled_shells": {"Y 4d": {"electrons_per_atom": 2.3, "centre_eV": -2.25, "lower_mark_eV": -7.3, "upper_mark_eV": -0.3}, "Zn 3d": {"electrons_per_atom": 9.9, "centre_eV": -7.77, "lower_mark_eV": -8.2, "upper_mark_eV": -7.3}, "Si 3p": {"electrons_per_atom": 3.6, "centre_eV": -2.8, "lower_mark_eV": -6.1, "upper_mark_eV": -1.1}}, "states_at_the_fermi_level_per_eV_per_atom": 0.39, "mean_states_per_eV_per_atom_in_ranges_from_the_fermi_level": {"−1.5 to 0 eV": 0.47, "−0.3 to 0 eV": 0.38, "0 to 0.3 eV": 0.38, "0 to 1.5 eV": 0.23}, "shares_at_the_fermi_level_percent": {"Y 4d": 73, "Si 3p": 11, "Zn 3d": 1, "the rest": 15}, "states_at_the_fermi_level_per_eV_per_atom_of_its_element": {"Y 4d": 0.85, "Zn 3d": 0.017, "Si 3p": 0.12}}, "ground_state": {"method": "r²SCAN", "program": "our DFT code", "energy_above_hull_meV_per_atom": 0, "magnetic_order": "none"}, "notes_on_the_results": {"notes": ["Within 1.5 eV of the Fermi level the density of states, per eV and atom and averaged over about 0.1 eV, is highest (0.72) at −1.05 eV. Within 1.5 eV of the Fermi level it is lowest (0.071) at +1.30 eV."]}, "run_times": {"this_property": ["Our DFT code, r²SCAN single point with density of states (3 atoms, 900 k-points, 5,776-point k-mesh for the density of states): 19 s on 4 vCPUs (AMD EPYC)."]}}